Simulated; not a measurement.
{"formula": "K3SbS4", "space_group": "Cmc2_1", "property": "relaxed structure and ground state", "method": {"name": "r²SCAN-L", "program": "VASP 6.6.1", "in_general": "The crystal is relaxed with density functional theory in VASP, a plane-wave PAW code, using r²SCAN-L, a meta-GGA functional that takes the density's Laplacian in place of the orbitals' kinetic energy, with spin. DFT starts from a learned potential's guess (PET-MAD or PET-OMat) where that lies near the starting structure, and from the starting structure too where the guess goes far. A few collinear magnetic orders are tried wherever a moment survives, and the relaxation keeps the starting symmetry unless such an order lowers it. All this is at 0 K, for perfectly ordered crystals, without zero-point energy, spin–orbit coupling, a Hubbard U or long-range dispersion forces. VASP gives the energies, forces and stresses, and our own optimiser moves the atoms and the cell, with the stress corrected for the finite cutoff. With moments it converges badly in VASP at these settings. In our tests on 16 small magnets a tenth of its runs failed, and only four crystals had a result after four or more hours on 16 CPUs. Four elements that it doesn't take here converged in it to energies that seem too low by over 0.1 eV per atom, and a compound could do the same.", "caveats": ["In our tests this functional took one or more elements, which it isn't run on, to energies that seem too low by over 0.1 eV per atom. A compound could do the same."]}, "structure": {"cell": {"a": 10.619, "b": 11.341, "c": 7.68}, "sites": [["K", "4a", 0, 0.1986, 0], ["K", "8b", 0.2212, 0.4655, 0.0098], ["Sb", "4a", 0, 0.2574, 0.5012], ["S", "4a", 0, 0.0724, 0.3606], ["S", "4a", 0, 0.4098, 0.2928], ["S", "8b", 0.1804, 0.2739, 0.6768]], "relaxed_in": "r²SCAN-L", "starting_structure": "a measured one from the Crystallography Open Database", "before_relaxation": {"space_group": "Cmc2_1", "cell": {"a": 10.712, "b": 11.289, "c": 7.705}, "sites": [["K", "4a", 0, 0.2007, 0], ["K", "8b", 0.2232, 0.4699, 0.0078], ["Sb", "4a", 0, 0.2547, 0.4996], ["S", "4a", 0, 0.071, 0.3553], ["S", "4a", 0, 0.4091, 0.2957], ["S", "8b", 0.1778, 0.2692, 0.6748]]}}, "values": {"volume_Å3_per_atom": 28.9, "density_g_per_cm3": 2.64, "formation_energy_eV_per_atom": -1.034, "band_gap_eV": 2.43, "least_direct_gap_eV": 2.43, "magnetic_order": "none"}, "measured": ["Measured at an unlisted temperature: a = 10.712 Å, b = 11.289 Å and c = 7.705 Å (Bensch and Dürichen, Zeitschrift für Kristallographie - New Crystal Structures 212, 95, 1997; COD 8103946). The relaxed volume is 0.7% smaller. In the measured cell, the relaxed fractional coordinates put every atom within 0.06 Å of its measured place."], "notes_on_the_results": {"notes": ["Relaxed K₃SbS₄: space group Cmc2_1, 16 atoms in the primitive cell, 28.90 Å³ per atom, 2.64 g/cm³", "Neighbours: K1 has 7 S at 3.12 to 3.67 Å. K2 has 6 S at 3.18 to 3.38 Å. Sb has 4 S (2 at 2.35 and 2 at 2.36 Å) [SbS₄ tetrahedron]. S1 has 1 Sb at 2.36 Å and 4 K (1 at 3.12, 2 at 3.20 and 1 at 3.25 Å). S2 has 1 Sb at 2.36 Å and 5 K (2 at 3.21, 2 at 3.26 and 1 at 3.29 Å). S3 has 1 Sb at 2.35 Å and 5 K at 3.18 to 3.67 Å. The shortest K–K distance is 3.83 Å and K–Sb 3.89 Å.", "Formation energy: −1.034 eV per atom, from bcc K (space group Im-3m), rhombohedral Sb (space group R-3m) and orthorhombic S₈ (space group Fddd).", "Magnetism: no moments survive from a start with parallel spins.", "Band gap (r²SCAN-L): 2.43 eV, direct, at Γ."]}, "run_times": {"this_calculation": ["VASP, r²SCAN-L single point (16 atoms, 16 k-points, spin-polarised, light settings): 8.2 min on 4 vCPUs (Intel Xeon).", "VASP, r²SCAN-L single point (16 atoms, 48 k-points): 3.8 min on 16 vCPUs (AMD EPYC).", "The learned potential PET-OMat, finite-difference Hessian to precondition DFT's relaxation (16 atoms): 9 s on 4 vCPUs (Intel Xeon).", "VASP, r²SCAN-L relaxation (16 atoms, 16 k-points, 4 steps): 7.6 min on 16 vCPUs (AMD EPYC).", "VASP, r²SCAN-L single point with band energies (16 atoms, 3×3×3 k-mesh, bands at 53 k-points): 7.0 min on 16 vCPUs (AMD EPYC).", "Together these used 5.4 vCPU-hours."]}}